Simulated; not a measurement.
{"formula": "CdZnTe2", "space_group": "P3m1", "property": "point defect", "of": {"defect": "Cd on Zn's site"}, "method": {"name": "DD-RSH-CAM supercell at one k-point, with the atoms held where r²SCAN+rVV10 left them after a search in PBEsol, and corrected for its size", "program": "VASP 6.6.1, with our DFT code for the band gap and the permittivities, and pydefect 0.10.1 for the correction"}, "notes": ["Charges from +2 to −2 were calculated, in a supercell of 48 atoms whose images lie 11.5 Å apart. There, at one mean-value k-point, away from Γ, VASP relaxed 15 defect structures with PBEsol, and then, with r²SCAN+rVV10, the best at each charge that the defect held. A relaxation stops, often at its first step in the second functional, once it is predicted to gain under 4 meV more in the first or 8 meV in the second, and that gain is counted. One that runs out of steps may have up to 50 meV left. The size correction (after Kumagai and Oba) uses a static permittivity of 10.1 to 10.5 by axis.", "An electron that might trap itself beside it wasn't sought. Only the nearest neighbours are listed, so longer bonds may be left out.", "The remaining notes are on the crystal's structure and ground state.", "The gap in r²SCAN+rVV10 is typically 20 to 30% too narrow, by our tests.", "With spin–orbit coupling a gap in r²SCAN+rVV10 is usually too narrow, so it needn't be nearer the real one than the gap without."], "values": {"host_band_gap_eV": 2.14, "stable_charges": [0], "transition_levels": []}, "structure": {"cell": {"a": 4.434, "c": 7.355}, "sites": [["Cd", "1a", 0, 0, 0], ["Zn", "1b", "1/3", "2/3", 0.4924], ["Te", "1a", 0, 0, 0.3819], ["Te", "1b", "1/3", "2/3", 0.8508]], "relaxed_in": "r²SCAN+rVV10", "starting_structure": "a calculated one from the Alexandria database"}, "ground_state": {"method": "r²SCAN+rVV10", "program": "our DFT code", "energy_above_hull_meV_per_atom": 25, "magnetic_order": "none"}, "notes_on_the_results": {"notes": ["VASP then ran DD-RSH-CAM on one of the defect's structures and on the perfect cell, with the atoms held. Those are the states that were stable in r²SCAN or might become so, and the hybrid hasn't tested any other charge. The valence-band top is the perfect cell's highest level, moved by r²SCAN's step from its k-point to the true top, and the gap of 2.1 eV is DD-RSH-CAM's by our DFT code. These values leave out spin–orbit coupling, which narrows the ground state's gap by 0.27 eV. DD-RSH-CAM's share of exact exchange falls from 100% at short range to 13% at long range, which is the inverse of the crystal's electronic permittivity, and is half way between at 0.4 Å.", "The defect is neutral at every Fermi level, with no level found in the gap. No positive state was found to be stable in the gap. No negative state was found to be stable in the gap.", "Counting from the valence-band top, the study from r²SCAN+rVV10's energies, in HSE06's gap of 1.7 eV, has no level in the gap.", "At a charge of 0, it has 4 Te at 2.79 to 2.83 Å, where Zn had 4 Te at 2.64 to 2.69 Å.", "The remaining notes are on the crystal's structure and ground state.", "Another structure of this formula, one from the Materials Project in space group I-42d, lies 22 meV per atom below the crystal."], "on_the_method": {"known_error": "This sort of defect wasn't checked systematically, but donors' levels deeper than 0.1 eV were 0.4 eV from measured ones on average, and anion vacancies' 0.2 eV."}}, "run_times": {"this_property": ["Our DFT code, r²SCAN DFPT permittivity and Born charges with their ground state (4 atoms, 240 k-points, 756-point k-mesh for the density and further k-points of its own for the field's response): 84 s on 4 vCPUs (AMD EPYC).", "Our DFT code, RPA@r²SCAN dielectric matrix at one q-point with its ground state (4 atoms, 9 k-points, 1,124 empty bands, 150 eV screening cutoff): 25 s on 16 vCPUs (AMD EPYC).", "Our DFT code, DD-RSH-CAM single point (4 atoms, 144 k-points): 32 s on 16 vCPUs (AMD EPYC).", "Our DFT code, r²SCAN single point, 2 runs (4 atoms): 3 s (75 k-points) and 6 s (375 k-points) on 4 vCPUs (AMD EPYC).", "Our DFT code, r²SCAN single point with band energies, 2 runs (4 atoms, 75 k-points): 4 s (bands at 7 k-points) and 7 s (bands at 68 k-points) on 4 vCPUs (AMD EPYC).", "Our DFT code, HSE06 single point (4 atoms, 144 k-points): 20 s on 16 vCPUs (AMD EPYC).", "Our DFT code, r²SCAN single point with band energies (4 atoms, 196 k-points, bands at 4 k-points): 6 s on 4 vCPUs (AMD EPYC).", "Our DFT code, r²SCAN DFPT Γ-point phonons, permittivity and Born charges with their ground state (4 atoms, 240 k-points, 756-point k-mesh for the density and further k-points of its own for the field's response): 38 s on 16 vCPUs (AMD EPYC).", "pydefect, finite-size charge corrections, 12 runs: 2 to 3 s each on 4 vCPUs (AMD EPYC), summing to 25 s.", "Its runs, timed or not, include those on the perfect crystal, and the semilocal search for the defect's structures."]}}